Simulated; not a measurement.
{"formula": "Sr2AgGaF8", "space_group": "C2/m", "property": "elastic stiffness", "method": {"name": "r²SCAN, from the stresses under strains of about 1% with the atoms relaxed, at 0 K", "program": "dft", "known_error": "In our tests of r²SCAN on semiconductors and insulators without moments, the bulk modulus was typically 6% from the measured one (167 crystals), and the shear modulus 4%, mostly too high (57)."}, "notes": ["The constants are the independent ones, in Voigt's notation, with x along a and y in the plane of a and b.", "The remaining notes are on the crystal's structure and ground state.", "r²SCAN puts Cu's and Ag's filled d levels too high, so such a compound's gap is typically 1 to 2 eV too narrow, and can close."], "values": {"bulk_modulus_GPa": null, "shear_modulus_GPa": null, "young_modulus_GPa": null, "poisson_ratio": null, "elastically_stable": false, "elastic_constants_GPa": {"C11": 120, "C12": 12.9, "C13": 54.8, "C22": 83.2, "C23": 17.4, "C33": 90.7, "C44": 4.4, "C55": 16.1, "C66": -3.4, "C15": 0.2, "C25": -5.5, "C35": 3.2, "C46": -6.4}, "density_g_per_cm3": 4.52}, "structure": {"cell": {"a": 6.766, "b": 7.096, "c": 7.748, "beta": 94.69}, "sites": [["Ag", "2a", 0, 0, 0], ["Sr", "4i", 0.4431, 0, 0.7393], ["Ga", "2c", 0, 0, 0.5], ["F", "4i", 0.2694, 0, 0.4502], ["F", "4i", 0.3109, 0, 0.0188], ["F", "8j", 0.067, 0.1801, 0.6774]], "relaxed_in": "r²SCAN", "starting_structure": "a calculated one from the Alexandria database"}, "ground_state": {"method": "r²SCAN", "program": "dft", "energy_above_hull_meV_per_atom": 59, "magnetic_order": "none"}, "notes_on_the_results": {"notes": ["The crystal is mechanically unstable, and has no moduli: a strain in the proportions ε₄ = 0.6, ε₆ = 1 lowers its energy."]}, "run_times": {"this_property": ["r²SCAN relaxation in a fixed cell for the elastic constants, 9 runs (12 atoms, 100 k-points): from 7 s (5 steps) to 15 s (6 steps) on 16 vCPUs, summing to 92 s."]}}